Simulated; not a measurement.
{"material": "amorphous Ta₇₀Hf₂₂Nb₈ oxide", "nominal_atomic_percent": {"Hf": 6.49, "Nb": 2.36, "O": 70.5, "Ta": 20.65}, "how_its_cells_were_made": "The learned potential PET-MAD-S 1.6 cooled 6 melts of about 100 atoms (starting temperature 4300 to 4500 K) at 94 to 99 K/ps, with its pressure corrected to DFT's, to 45% of their starting temperature, and then to 300 K in a few ps. VASP, in r²SCAN+rVV10 without spin, then relaxed each glass's atoms and volume at 0 K. Springs kept the hot anions from pairing. So fast a quench leaves more disorder than a real glass has, and the composition may really crystallise or unmix.", "cell": "Number 4 of 6. One cell's values scatter about the glass's.", "atoms_in_the_cell": {"Hf": 6, "Nb": 2, "O": 72, "Ta": 22}, "structure": {"method": "A learned potential's quench, last relaxed in r²SCAN+rVV10 by our DFT code.", "cubic_cell_side_angstrom": 11.27, "positions_angstrom": {"Hf": [[4.92, 7.28, 0.06], [5.56, 11.23, 3.7], [3.27, 9.56, 9.41], [3.01, 8.89, 5.66], [6.81, 6.94, 7.95], [8.34, 0.23, 1.57]], "Nb": [[10.98, 10.75, 10.34], [10.83, 3.06, 10.08]], "O": [[0.22, 0.98, 7.75], [6.47, 0.51, 2.11], [8.53, 7.38, 4.01], [9.88, 11.25, 5.94], [5.5, 3.15, 7.95], [5.11, 10.49, 8.22], [3.9, 7.15, 5.54], [5.98, 9.29, 3.3], [3.63, 0.24, 2.93], [1.88, 5.27, 5.05], [5.2, 9.17, 10.3], [3.73, 3.93, 3.09], [7.85, 10.55, 11.06], [6.36, 3.91, 10.5], [1.0, 5.94, 0.18], [3.31, 0.35, 9.42], [3.11, 11.08, 0.49], [8.45, 2.02, 0.71], [1.29, 10.99, 5.61], [2.25, 5.93, 7.76], [2.98, 7.61, 10.15], [4.76, 1.85, 4.42], [10.42, 11.04, 0.94], [4.65, 5.72, 1.24], [6.7, 7.7, 0.94], [6.19, 6.53, 3.28], [1.04, 8.32, 5.72], [0.3, 7.32, 9.05], [5.62, 4.5, 4.73], [7.27, 2.6, 5.04], [8.94, 6.82, 7.9], [0.78, 3.29, 6.47], [10.27, 8.93, 11.01], [9.66, 8.62, 6.11], [8.76, 1.93, 7.1], [4.64, 10.23, 5.47], [5.02, 5.62, 7.62], [10.16, 2.83, 4.72], [8.62, 9.4, 2.13], [1.33, 10.05, 9.99], [5.73, 1.12, 6.78], [4.0, 2.62, 9.92], [1.15, 9.3, 1.41], [7.37, 6.1, 6.19], [8.94, 4.9, 1.37], [10.5, 7.23, 1.96], [9.67, 6.4, 10.71], [0.92, 1.45, 10.51], [9.88, 1.11, 9.66], [6.6, 3.79, 1.93], [0.15, 4.74, 2.95], [9.08, 3.75, 10.04], [10.13, 9.95, 8.78], [3.09, 1.41, 7.21], [3.72, 3.69, 6.16], [3.38, 5.09, 10.0], [1.68, 2.23, 4.37], [10.88, 9.64, 3.57], [2.65, 9.26, 3.73], [3.97, 8.52, 1.37], [7.71, 8.41, 9.37], [10.35, 5.55, 5.51], [9.03, 0.79, 3.36], [7.16, 11.15, 5.09], [11.09, 3.57, 0.52], [6.15, 0.83, 9.76], [6.41, 8.55, 6.92], [5.89, 6.3, 9.76], [2.91, 9.12, 7.62], [7.72, 10.77, 7.97], [0.65, 4.33, 9.34], [2.66, 2.25, 1.4]], "Ta": [[7.87, 3.7, 0.36], [10.53, 9.08, 1.73], [10.79, 5.43, 1.32], [5.0, 4.53, 9.32], [5.52, 3.0, 5.85], [1.71, 6.17, 9.68], [2.74, 1.47, 10.94], [6.2, 10.4, 6.56], [6.78, 10.12, 9.68], [5.4, 4.9, 2.77], [7.17, 8.05, 2.71], [1.47, 1.49, 6.43], [9.01, 6.85, 5.75], [11.11, 9.66, 5.37], [2.85, 9.8, 1.99], [8.84, 1.57, 5.02], [4.83, 1.28, 8.55], [3.31, 5.54, 6.32], [9.74, 7.69, 9.5], [9.52, 0.45, 7.85], [3.15, 2.17, 3.25], [0.29, 4.25, 4.88]]}}, "density": {"method": "The volume that VASP's r²SCAN+rVV10 gave after the learned potential's quench.", "known_error": "It was 4% from the measured density (root mean square) in 45 oxide glasses and dense films.", "g_per_cm3": 7.41}, "thermal_conductivity": {"method": "Calculated by the harmonic theory of Allen and Feldman, in r²SCAN+rVV10 without spin, by our plane-wave PAW DFT code. That relaxed the cell's atoms again at its volume, to 0.003 eV/Å, and found its force constants by perturbation theory, at 500 eV and Γ. They were interpolated to 4×4×4 wavevectors, with the long-ranged forces of the Born charges. A mode's diffusivity sums its couplings to the others by the heat flux, and we gave that sum's delta function a Gaussian's standard deviation of 1 meV, which is four spacings of the lower half of the modes. The modes have Bose–Einstein statistics, and the structure is frozen at every temperature. Anharmonicity, the long free paths of sound waves, any electrons' heat and a film's interfaces are left out.", "known_error": "It usually reads low, and it failed its check on films. For about 55 bulk oxide glasses at room temperature, it gave a median 0.8 of the measured value, and 0.65 to 1.1 for eight in ten. About a quarter of those were measured as diffusivities, which we multiplied by our own heat capacities. For 19 oxide and nitride films the median was 0.8 too, but that range was 0.5 to 1.6, and it predicted the changes between one laboratory's films no better than assuming none. In–Zn and In–Ga–Zn oxides read 0.45 to 0.75, and no oxide of Hf or Zr could be checked. Other temperatures are nearly unchecked, and the cold values can be much lower still, as Si₃N₄'s was at 100 K.", "at_300_k_w_per_m_k": 0.688, "along_x_y_and_z_at_300_k_w_per_m_k": [0.679, 0.661, 0.724], "by_temperature_w_per_m_k": {"100 K": 0.375, "150 K": 0.495, "200 K": 0.58, "250 K": 0.642, "300 K": 0.688, "400 K": 0.75, "500 K": 0.786, "600 K": 0.809}}, "dielectric_response": {"method": "Perturbation theory in r²SCAN+rVV10 by our DFT code, on a shifted 2×2×2 mesh, with the ions' part from the harmonic modes at Γ. One soft mode can dominate that part in a cell.", "known_error": "These weren't themselves checked against measurements. In 356 oxide cells both constants were a median 2% above those of a method in VASP, whose static constant erred by about 25% against measured oxides. That one was 1.6 to 1.8 times too high for five of nine films with much La or Zr, and only 0.4 to 0.6 of the four highest measured constants, those of Nb₂O₅, SrTa₂O₆, LaLuO₃ and a bismuth borate.", "electronic_dielectric_constant": 4.24, "static_dielectric_constant": 20.3, "mean_born_charges_e": {"Hf": 5.51, "Nb": 5.19, "O": -2.51, "Ta": 6.23}}, "run_times": ["r²SCAN+rVV10 relaxation, perturbation theory with a field and Allen–Feldman sums in our DFT code (102 atoms): 713 s on 16 vCPUs (AMD EPYC)."]}